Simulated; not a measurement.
{"formula": "RbNaPbSe2", "space_group": "C2/m", "property": "Bader charges", "method": {"name": "r²SCAN+rVV10, with Bader's analysis of the density", "program": "our DFT code", "known_error": "In our tests on over 100 crystals, our DFT code's and VASP's mean charges of an element differed by 0.01 e in the median, and by about 0.3 e at most, in perchlorates, where our DFT code's match a calculation with all the electrons."}, "notes": ["Sites are numbered by element in the order of the structure's list, and are given only where an element's atoms differ by 0.05 e or more.", "A Bader charge is not an oxidation state: in a salt it's usually smaller, and in an alloy it also counts how the atoms share the space.", "Our own script averages the atoms' charges, and gives any maximum of the density on a bond between two like atoms of a non-metal or metalloid to those atoms.", "The values leave out spin–orbit coupling.", "The remaining notes are on the crystal's structure and ground state.", "Without spin–orbit coupling, the gap in r²SCAN+rVV10 of a compound of Pb, Bi or Po can be far wider than the real one, as it is in PbTe and Bi₂Te₃.", "With spin–orbit coupling a gap in r²SCAN+rVV10 is usually too narrow, so it needn't be nearer the real one than the gap without."], "structure": {"cell": {"a": 15.751, "b": 4.73, "c": 9.62, "beta": 92.64}, "sites": [["Rb", "4i", 0.1793, 0, 0.1793], ["Na", "4i", 0.1909, 0, 0.563], ["Pb", "4i", 0.4461, 0, 0.2847], ["Se", "4i", 0.1442, 0, 0.8348], ["Se", "4i", 0.3728, 0, 0.5493]], "relaxed_in": "r²SCAN+rVV10", "starting_structure": "a calculated one from the Alexandria database"}, "values": {"mean_charges_e": {"Rb": 0.81, "Na": 0.81, "Pb": 0.82, "Se": -1.22}, "charges_of_unlike_sites_e": {"Se1": -1.18, "Se2": -1.26}, "mean_basin_volumes_Å3": {"Rb": 31.8, "Na": 9.4, "Pb": 35.1, "Se": 46.2}}, "ground_state": {"method": "r²SCAN+rVV10", "program": "our DFT code", "energy_above_hull_meV_per_atom": 87, "magnetic_order": "none"}, "notes_on_the_results": {"notes": ["The basins leave out 6% of the cell, where the density is under 0.001 electrons per bohr³."]}, "run_times": {"this_property": ["Our DFT code, r²SCAN+rVV10 single point with Bader charges (10 atoms, 108 k-points): 13 s on 16 vCPUs (Intel Xeon)."]}}